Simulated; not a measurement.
{"formula": "NaBe2GaF8", "space_group": "C2/m", "property": "refractive index and optical absorption", "method": {"name": "r²SCAN by independent particles, moved to HSE06's gap, without excitons, local fields, phonons or spin–orbit coupling", "program": "dft", "known_error": "In our tests on 54 crystals with direct gaps over 1.2 eV, it missed the refractive index measured below the gap by 3% on average, while Abbe numbers were about a quarter too high, and absorption near the edge was often only half the measured."}, "notes": ["The onsets rest on HSE06's gap, which is too narrow in such halides, and leave out excitons, which lower a real edge and so take back part of that error. In our tests on five, that gap lay from 1.5 eV under the measured edge of absorption to 0.3 above it.", "The remaining notes are on the crystal's structure and ground state.", "The gap of a halide in r²SCAN is typically 25 to 35% too narrow, by our tests."], "values": {"refractive_index_at_long_wavelengths": 1.36, "electronic_permittivity": 1.85, "refractive_index_at_589_nm": 1.36, "birefringence_at_long_wavelengths": 0.007, "birefringence_at_589_nm": 0.007, "abbe_number": 120, "onset_of_direct_absorption_at_1_per_μm_eV": 8.55, "onset_above_band_gap_eV": 0.46, "onset_of_direct_absorption_at_10_per_μm_eV": 9.81, "direct_absorption_at_589_nm_per_μm": 0, "efficiency_of_an_ideal_solar_cell_0.5_μm_thick_by_direct_absorption_percent": 0.0}, "structure": {"cell": {"a": 7.773, "b": 5.231, "c": 6.933, "beta": 89.36}, "sites": [["Na", "2a", 0, 0, 0], ["Be", "4i", 0.3608, 0, 0.2763], ["Ga", "2c", 0, 0, 0.5], ["F", "4i", 0.2372, 0, 0.4576], ["F", "4i", 0.2776, 0, 0.0878], ["F", "8j", 0.0228, 0.2519, 0.6963]], "relaxed_in": "r²SCAN", "starting_structure": "a calculated one from the Alexandria database"}, "ground_state": {"method": "r²SCAN", "program": "dft", "energy_above_hull_meV_per_atom": 39, "magnetic_order": "none"}, "notes_on_the_results": {"notes": ["Every transition is moved up by 1.49 eV, which makes the least direct gap 8.13 eV, as in HSE06. The band gap in HSE06 is 8.09 eV, and without phonons nothing is absorbed between the two.", "The transition across r²SCAN's least direct gap, at Γ, is weak: its Kane energy 2|p|²/m is 0.42 eV, as a mean over polarisations. The first transition at that point whose mean Kane energy is 1 eV or more lies 1.37 eV higher.", "Direct absorption that is under 1 per μm, but can still matter in a thick piece, begins at the least direct gap of 8.13 eV.", "Some polarisation reaches 1 per μm at 8.16 eV, and at 8.95 eV all of them do, a spread of 0.79 eV. The first polarisation lies along b and the last at 27° from c, 90° apart.", "Up to 15 eV, the mean ε₂, smoothed by 0.1 eV, has peaks of 0.70 at 12.1 eV and 1.5 at 14.4 eV."]}, "run_times": {"this_property": ["HSE06 single point with band energies (12 atoms, 48 k-points, bands at 3 k-points): 19 s on 16 vCPUs (Intel Xeon).", "r²SCAN single point with independent-particle optics (12 atoms, 128 k-points, 32-point k-mesh for the optics, 78 bands, k·p interpolation between the k-points): 51 s on 4 vCPUs (Intel Xeon).", "r²SCAN single point with independent-particle optics (12 atoms, 128 k-points, 1 k-point for the optics, 26 empty bands): 18 s on 4 vCPUs (Intel Xeon).", "Together these used 9.7 vCPU-minutes."]}}